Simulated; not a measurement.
{"formula": "BiGaO3", "space_group": "Pnma", "property": "relaxed structure and formation energy", "method": {"name": "r²SCAN", "program": "dft", "known_error": "On oxides and halides in our tests, it missed measured formation enthalpies by 0.07 eV per atom and volumes by 1% on average. Its competing phases and elements may have used any of our builds. Put on one zero, their energies agreed within 0.13 meV per atom in nine of ten, but about one magnetic run in fifty ended in another state."}, "notes": ["A learned potential took the relaxation's first steps, and DFT finished it. No distortion of lower symmetry was looked for, except any that an order of spins or orbitals brings, so the crystal may be unstable against one.", "The values with spin–orbit coupling rest on a further run, with no atom moved. All the others leave it out. In our tests on four compounds of Pb, formation energies lay 0.12 eV per atom below measured enthalpies on average without the coupling, and 0.03 below with it.", "The hull is built from a list of measured and predicted phases of these elements, in the same method. Most of those were relaxed by a learned potential and then loosely by DFT, which in a few left the potential's cell as it was.", "Without spin–orbit coupling, which lowers free atoms of Tl, Pb, Bi and Po, the cohesive energy is too high.", "A label such as O1 counts that element's sites, in the structure's order.", "The formation energy is relative to rhombohedral Bi, α-Ga and O₂ molecules.", "With spin–orbit coupling a gap in r²SCAN is usually too narrow, so it needn't be nearer the real one than the gap without."], "values": {"formation_energy_eV_per_atom": -1.627, "energy_above_hull_meV_per_atom": 74, "cohesive_energy_eV_per_atom": 4.36, "band_gap_eV": 3.38, "gap_is_direct": false, "least_direct_gap_eV": 3.61, "density_g_per_cm3": 9.3, "volume_Å3_per_atom": 11.67, "magnetic_order": "none", "formation_energy_with_spin_orbit_eV_per_atom": -1.526, "band_gap_with_spin_orbit_eV": 2.66, "least_direct_gap_with_spin_orbit_eV": 2.95, "dimensions_of_bonding": 3, "is_polar": false, "nearest_neighbours_Å": {"Ga–O": 2.0, "Bi–O": 2.31}, "neighbours": {"Bi": "8 O at 2.31 to 2.67 Å [2 more O at 3.16 to 3.22 Å]", "Ga": "6 O at 2.00 Å [GaO₆ octahedron]", "O1": "2 Ga at 2.00 Å (152° apart) and 2 Bi at 2.31 and 2.45 Å", "O2": "2 Ga at 2.00 Å (152° apart) and 3 Bi (1 at 2.38, 1 at 2.65 and 1 at 2.67 Å)"}, "shortest_distances_of_other_pairs_Å": {"Bi–Ga": 3.18, "Bi–Bi": 3.83, "Ga–Ga": 3.87}, "lowest_mixture_of_other_formulas": [{"formula": "Bi2Ga4O9", "space_group": "Pbam", "share_of_atoms": 0.75, "formation_energy_eV_per_atom": -1.841, "structure_is_from": "the Materials Project"}, {"formula": "Bi2O3", "space_group": "P2_1/c", "share_of_atoms": 0.25, "formation_energy_eV_per_atom": -1.284, "structure_is_from": "the Materials Project"}], "energy_above_that_mixture_meV_per_atom": 74}, "structure": {"cell": {"a": 5.574, "b": 7.742, "c": 5.408}, "sites": [["Bi", "4c", 0.0472, 0.25, 0.493], ["Ga", "4a", 0, 0, 0], ["O", "4c", 0.4769, 0.25, 0.5863], ["O", "8d", 0.2038, 0.5417, 0.7005]], "relaxed_in": "r²SCAN", "before_relaxation": {"source": "a calculated one from the Open Quantum Materials Database", "space_group": "Pnma", "cell": {"a": 5.621, "b": 7.761, "c": 5.427}, "sites": [["Bi", "4c", 0.0513, 0.25, 0.4908], ["Ga", "4a", 0, 0, 0], ["O", "4c", 0.4758, 0.25, 0.5889], ["O", "8d", 0.203, 0.5431, 0.6996]]}}, "notes_on_the_results": {"notes": ["Through its 8 O, Bi shares faces with 2 Ga, edges with 4 Bi and 4 Ga, and corners with 6 Bi and 2 Ga. Through its 6 O, Ga shares faces with 2 Bi, edges with 4 Bi, and corners with 2 Bi and 6 Ga (Ga–O–Ga 152°).", "Another structure of this formula, a measured one (COD 4002370) in space group Pcca, lies 59 meV per atom below the crystal. That structure has a formation energy of −1.686 eV per atom and 13.9 Å³ per atom, and is listed with 20 atoms in its primitive cell. On its own mesh of k-points, that structure's gap is 2.4 eV in r²SCAN.", "No moments survive from a start with parallel spins.", "The band gap is indirect, from a point near k = (0.4, 0, 0.17) to Γ. The least direct gap lies at a point near k = (0.41, 0, 0.27). Here k is in the reciprocal axes of the conventional cell.", "Without spin–orbit coupling, a wide gap in r²SCAN of an oxide of Bi is typically within about 10% of the measured edge of absorption."]}, "run_times": {"relaxation_and_ground_state": ["The learned potential PET-MAD, first guess at the structure, which DFT may not use (20 atoms): 12 s on 4 vCPUs (AMD EPYC).", "r²SCAN single point, 3 runs (20 atoms): from 7 s (24 k-points) to 18 s (180 k-points) on 4 vCPUs (AMD EPYC), summing to 40 s.", "r²SCAN relaxation (20 atoms, 36 k-points, 7 steps): 18 s on 4 vCPUs (AMD EPYC).", "r²SCAN single point with band energies (20 atoms, 36 k-points, bands at 73 k-points): 9 s on 16 vCPUs (AMD EPYC).", "r²SCAN single point with band energies, 2 runs (20 atoms, 36 k-points): 11 s (bands at 10 k-points) and 15 s (bands at 29 k-points) on 4 vCPUs (AMD EPYC).", "r²SCAN+SOC single point with band energies, 2 runs (20 atoms, 24 k-points): 15 s (bands at 15 k-points) and 15 s (with a search for the band edges over many further k-points) on 16 vCPUs (AMD EPYC).", "Together these used 17 vCPU-minutes."]}}